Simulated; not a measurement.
{"formula": "YPd4Ge2", "space_group": "P4_2/mnm", "property": "electric field gradients and quadrupole couplings", "method": {"name": "r²SCAN", "program": "our DFT code", "known_error": "In our tests on 74 crystals, 83 quadrupole couplings of various elements lay typically 10% from the measured ones, and within 25% four times in five, though small ones can be far off."}, "notes": ["The gradients are for atoms at rest. Vzz is the tensor's principal value of largest size. A coupling is the size of eQVzz/h, for the isotope's tabulated quadrupole moment Q (Stone, IAEA, INDC(NDS)-0833, 2021).", "The gradient at Pd is what is left of large parts that cancel. In our repeats of gradients over 0.3 × 10²¹ V/m² that passed our other checks, our DFT code's and VASP's sizes differed by over a quarter at 3 of 36 sites of Pd and 12 of 55 of Pt."], "caution": "Some of these results are doubtful; see the notes after them.", "values": {"sites": {"Y": {"Vzz_1e21_V_per_m2": 3.89, "asymmetry": 0.7}, "Pd": {"Vzz_1e21_V_per_m2": -4.58, "asymmetry": 0.35, "isotope": "105Pd", "quadrupole_coupling_size_MHz": 73.1, "highest_NQR_line_MHz": 21.4}, "Ge": {"Vzz_1e21_V_per_m2": -1.0, "asymmetry": 0.19, "Vzz_axis": "at right angles to c", "isotope": "73Ge", "quadrupole_coupling_size_MHz": 4.74, "highest_NQR_line_MHz": 0.788}}}, "structure": {"cell": {"a": 7.875, "c": 3.843}, "sites": [["Y", "2a", 0, 0, 0], ["Pd", "8i", 0.1732, 0.5776, 0], ["Ge", "4f", 0.2768, 0.2768, 0]], "relaxed_in": "r²SCAN", "starting_structure": "a calculated one from the Alexandria database"}, "ground_state": {"method": "r²SCAN", "program": "our DFT code", "energy_above_hull_meV_per_atom": 20, "magnetic_order": "none"}, "notes_on_the_results": {"notes": ["At Ge, a coarser mesh of k-points changes the gradient by 6%.", "By Löwdin's projections, Ge's p orbital along the axis of Vzz holds 0.99 electrons, and the two across it 1.00 each on average. These counts move charge from anions to cations, so they compare only between sites with like neighbours, and to about 0.03 electron. In our tests an imbalance of under 0.2 electron followed the gradient poorly.", "At Y and Pd, a coarser mesh of k-points may change the gradient by up to a quarter, or by 0.04 × 10²¹ V/m² where it is small."]}, "run_times": {"this_property": ["Our DFT code, r²SCAN single point with electric field gradients (14 atoms, 792 k-points): 12 s on 16 vCPUs (AMD EPYC).", "Our DFT code, r²SCAN single point with electric field gradients (14 atoms, 400 k-points): 25 s on 4 vCPUs (AMD EPYC).", "Our DFT code, r²SCAN single point (14 atoms, 400 k-points): 44 s on 4 vCPUs (AMD EPYC).", "Together these used 7.8 vCPU-minutes."]}}